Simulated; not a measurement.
{"series": "In on W's site in different crystals", "what_changes": "the host, in order of its band gap", "about": "These values are gathered from the members' own records, and the series may have further members that aren't given here. A pair of members is compared in the methods that have both. The methods disagree on it if two put it in opposite orders, each by more than any stated margin, and it's otherwise too close to tell if one is within that margin. Signs are counted likewise. A percentage is null where the mean size is within the margin. Agreement between methods doesn't show that they're right.", "quantities": [{"quantity": "the acceptor level, at which it turns negative, in eV above the valence-band top", "methods_and_checks": ["Each member is one guest atom in a supercell at one k-point, corrected for the cell's size, and usually by a larger cell in r²SCAN, which in narrow gaps has four. With VASP its structures were searched for in PBEsol and relaxed in r²SCAN, with rVV10 where that is named. The hybrids HSE06 and DD-RSH-CAM, in our DFT code, start mainly from those and from each other's, and r²SCAN's levels are set against HSE06's band edges, so the three aren't independent. Spin–orbit coupling is left out. Where an element has several sites, members may be on different ones. A value that isn't settled is left out, and the members' own records have further doubts. On 104 measured levels r²SCAN was 14% of the gap off on average, which passed our mark. It missed on 3d metals on a site and in Ge. On 105 measured levels HSE06 was 13% of the gap off on average, which passed our mark. It missed on 3d metals on a site, on interstitials and in Ge. On 98 measured levels DD-RSH-CAM was 16% of the gap off on average, which passed our mark. It missed on 3d metals on a site, on interstitials, in Ge, on single acceptors, on interstitial hydrogen and on 3d metals. The tests of the method as it's run here weren't blind: the calculation, and our rules for which values count, were refined after results on those cases had been seen, though nothing was fitted to them. In earlier blind tests against measurement, all three passed our mark on hydrogen and missed it on single donors, and r²SCAN passed it on 3d metals and missed it on single acceptors. A level in the gap is never negative, so the tally of signs says nothing here."], "members": [{"member": "WSe2 (P6_3/mmc)", "r²SCAN+rVV10": 0.61, "HSE06": 0.55, "DD-RSH-CAM": 0.57}, {"member": "WS2 (P6_3/mmc)", "r²SCAN+rVV10": 0.42, "HSE06": 0.32, "DD-RSH-CAM": 0.36}], "agreement": {"margin": 0.05, "all methods": {"on_each_member's_sign": {"agree": 2, "disagree": 0}, "on_each_pair's_order": {"agree": 1, "disagree": 0}}, "HSE06 against r²SCAN+rVV10": {"on_each_member's_sign": {"agree": 2, "disagree": 0}, "on_each_pair's_order": {"agree": 1, "disagree": 0}, "mean_difference": -0.08, "mean_absolute_difference_as_percent_of_the_mean_size": 15.5, "mean_absolute_difference_in_changes_between_members_as_percent_of_their_mean_size": 21.1}, "DD-RSH-CAM against r²SCAN+rVV10": {"on_each_member's_sign": {"agree": 2, "disagree": 0}, "on_each_pair's_order": {"agree": 1, "disagree": 0}, "mean_difference": -0.05, "mean_absolute_difference_as_percent_of_the_mean_size": 9.7, "mean_absolute_difference_in_changes_between_members_as_percent_of_their_mean_size": 10.5}}}, {"quantity": "formation energy from the elements at 0 K, with the Fermi level in mid-gap, in eV", "methods_and_checks": ["The guest comes from its element at 0 K, and any atom that it replaces returns to its own, so no compound limits their chemical potentials. The Fermi level is in the middle of HSE06's gap, and each method has its own lowest charge there. The elements have r²SCAN's structures and magnetic orders in each method, but for weak moments and moves worth under 0.05 eV, and any change that r²SCAN found in a larger supercell is added in each. Unless it's noted otherwise, the r²SCAN and rev-vdW-DF2 values are VASP's, shifted by our DFT code's difference from it on single points in r²SCAN. The HSE06 value comes from the same code and supercells as its levels, with no dispersion forces. The rev-vdW-DF2 value comes from single points in VASP on r²SCAN's structures and spins, at each charge within 0.5 eV of the lowest in r²SCAN. HSE06's and rev-vdW-DF2's formation energies haven't been checked against measurements."], "members": [{"member": "WSe2 (P6_3/mmc)", "note": "HSE06's value rests on elemental W, and a hybrid is poorly suited to a metal with partly filled d bands.", "r²SCAN+rVV10": 3.7, "HSE06": 4.04, "rev-vdW-DF2": 3.86}, {"member": "WS2 (P6_3/mmc)", "note": "HSE06's value rests on elemental W, and a hybrid is poorly suited to a metal with partly filled d bands.", "r²SCAN+rVV10": 4.64, "HSE06": 4.99, "rev-vdW-DF2": 4.74}, {"member": "WO3 (P2_1/c)", "note": "The shift of VASP's values is 0.38 eV upwards.", "r²SCAN": 7.29, "rev-vdW-DF2": 7.41}], "agreement": {"margin": 0.1, "all methods": {"on_each_member's_sign": {"agree": 3, "disagree": 0}, "on_each_pair's_order": {"agree": 1, "disagree": 0}}, "r²SCAN+rVV10 against rev-vdW-DF2": {"on_each_member's_sign": {"agree": 2, "disagree": 0}, "on_each_pair's_order": {"agree": 1, "disagree": 0}, "mean_difference": -0.13, "mean_absolute_difference_as_percent_of_the_mean_size": 3.0, "mean_absolute_difference_in_changes_between_members_as_percent_of_their_mean_size": 6.8}, "HSE06 against rev-vdW-DF2": {"on_each_member's_sign": {"agree": 2, "disagree": 0}, "on_each_pair's_order": {"agree": 1, "disagree": 0}, "mean_difference": 0.215, "mean_absolute_difference_as_percent_of_the_mean_size": 5.0, "mean_absolute_difference_in_changes_between_members_as_percent_of_their_mean_size": 8.0}}}]}